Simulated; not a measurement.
{"formula": "K2S", "space_group": "Fm-3m", "property": "relaxed structure and ground state", "method": {"name": "PBE+D3", "program": "dft", "in_general": "The crystal is relaxed with density functional theory in a plane-wave PAW code, using PBE+D3, with spin. That is PBE, a GGA functional, with the D3(BJ) correction for dispersion forces. DFT starts from a learned potential's guess (PET-MAD or PET-OMat) where that lies near the starting structure, and from the starting structure too where the guess goes far. A few collinear magnetic orders are tried wherever a moment survives, and the relaxation keeps the starting symmetry unless such an order lowers it. All this is at 0 K, for perfectly ordered crystals, without zero-point energy, spin–orbit coupling or a Hubbard U."}, "structure": {"cell": {"a": 7.334}, "sites": [["K", "8c", 0.25, 0.25, 0.25], ["S", "4a", 0, 0, 0]], "relaxed_in": "PBE+D3", "starting_structure": "a measured one from the Crystallography Open Database", "before_relaxation": {"space_group": "Fm-3m", "cell": {"a": 7.391}, "sites": [["K", "8c", 0.25, 0.25, 0.25], ["S", "4a", 0, 0, 0]]}}, "values": {"volume_Å3_per_atom": 32.87, "density_g_per_cm3": 1.86, "formation_energy_eV_per_atom": -1.149, "band_gap_eV": 2.46, "least_direct_gap_eV": 2.68, "magnetic_order": "none"}, "measured": ["Measured at an unlisted temperature: a = 7.391 Å (Zintl et al., Zeitschrift für Elektrochemie und angewandte physikalische Chemie 40, 588, 1934; COD 1011375). Cells that old were often given in kX units, and so may be 0.2% too short. The relaxed volume is 2.3% smaller."], "notes_on_the_results": {"notes": ["Relaxed K₂S: space group Fm-3m, 3 atoms in the primitive cell, 32.87 Å³ per atom, 1.86 g/cm³", "Neighbours: K has 4 S at 3.18 Å [KS₄ tetrahedron]. S has 8 K at 3.18 Å [SK₈ cube]. The shortest K–K distance is 3.67 Å.", "Formation energy: −1.149 eV per atom, from bcc K (space group Im-3m) and orthorhombic S₈ (space group Fddd).", "Magnetism: no moments survive from a start with parallel spins.", "Band gap (PBE+D3): 2.46 eV, indirect, from X to Γ. The least direct gap is 2.68 eV, at Γ."]}, "run_times": {"this_calculation": ["PBE+D3 single point, 2 runs (3 atoms): 1 s (5×5×5 k-mesh, spin-polarised) and 1 s (7×7×7 k-mesh) on 4 vCPUs (AMD EPYC).", "PBE+D3 relaxation (3 atoms, 5×5×5 k-mesh, 4 steps): 5 s on 4 vCPUs (AMD EPYC).", "PBE+D3 single point with band energies, 2 runs (3 atoms, 5×5×5 k-mesh): 1 s (bands at 30 k-points) and 1 s (bands at 5 k-points) on 4 vCPUs (AMD EPYC).", "s-dftd3, D3 dispersion energies at several volumes (3 atoms): 2 s on 4 vCPUs (Intel Xeon).", "Together these used 44 vCPU-seconds."]}}